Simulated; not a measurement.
{"formula": "BaZnInSn2", "space_group": "I-4m2", "property": "Bader charges", "method": {"name": "r²SCAN, with Bader's analysis of the density", "program": "our DFT code", "known_error": "In our tests on over 100 crystals, our DFT code's and VASP's mean charges of an element differed by 0.01 e in the median, and by about 0.3 e at most, in perchlorates, where our DFT code's match a calculation with all the electrons."}, "notes": ["A Bader charge is not an oxidation state: in a salt it's usually smaller, and in an alloy it also counts how the atoms share the space.", "Our own script averages the atoms' charges, and gives any maximum of the density on a bond between two like atoms of a non-metal or metalloid to those atoms.", "Electrons between the atoms, as in an electride, count as an atom's unless the density has a maximum there.", "The values leave out spin–orbit coupling.", "The remaining notes are on the crystal's structure and ground state.", "r²SCAN puts grey tin, the reference for Sn, about 0.1 eV per atom too far below white tin, the metal (against the real difference in Mehl et al., arXiv:2010.07168). So a metal's formation energy can be about 0.1 eV too high for each Sn atom, as our fit to measured intermetallics also finds, with a wide scatter. That changes its energy above the hull only where elemental Sn is a competing phase."], "structure": {"cell": {"a": 5.125, "c": 11.092}, "sites": [["Ba", "2a", 0, 0, 0], ["Zn", "2c", 0, 0.5, 0.25], ["In", "2d", 0, 0.5, 0.75], ["Sn", "4e", 0, 0, 0.3704]], "relaxed_in": "r²SCAN", "starting_structure": "a calculated one from the Alexandria database"}, "values": {"mean_charges_e": {"Ba": 1.31, "Zn": -0.11, "In": -0.1, "Sn": -0.55}, "mean_basin_volumes_Å3": {"Ba": 29.9, "Zn": 22.3, "In": 27.5, "Sn": 33.0}}, "ground_state": {"method": "r²SCAN", "program": "our DFT code", "energy_above_hull_meV_per_atom": 68, "magnetic_order": "none"}, "run_times": {"this_property": ["Our DFT code, r²SCAN single point with Bader charges (5 atoms, 600 k-points): 32 s on 4 vCPUs (Intel Xeon)."]}}